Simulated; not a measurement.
{"formula": "NaTl2AgI4", "space_group": "P2/m", "property": "spin–orbit splittings at the band edges", "method": {"name": "r²SCAN with spin–orbit coupling", "program": "dft", "known_error": "In our tests on 11 semiconductors with no atom heavier than tellurium, r²SCAN's split-off energies were typically 5% under the measured ones (in Carrier and Wei, arXiv:cond-mat/0403409), while its gaps are usually too narrow, and its spin splittings have had only one test against measurement (Sakano et al., arXiv:1205.3005)."}, "notes": ["The bands, and so the gap, were made self-consistent with spin–orbit coupling, with no atom moved.", "The crystal has an inversion, which with time reversal keeps every level twofold, so no band's spins are split.", "The ground state's gap with the coupling is from another run, whose band edges were sought in another way.", "Coordinates of k are in the reciprocal axes of the conventional cell.", "The remaining notes are on the crystal's structure and ground state.", "r²SCAN+rVV10 puts Cu's and Ag's filled d levels too high, so such a compound's gap is typically 1 to 2 eV too narrow, and can close.", "With spin–orbit coupling a gap in r²SCAN+rVV10 is usually too narrow, so it needn't be nearer the real one than the gap without."], "values": {"r²SCAN_gap_without_the_coupling_eV": 2.46, "r²SCAN_gap_with_the_coupling_eV": 2.2, "valence_top_at": "zone-boundary point k = (0, 0, 0.5)", "conduction_bottom_at": "zone-boundary point k = (0.5, 0.5, −0.5)", "valence_spin_splitting_meV": 0, "valence_spin_splitting_coefficient_α_eV_Å": 0, "conduction_spin_splitting_meV": 0, "conduction_spin_splitting_coefficient_α_eV_Å": 0}, "structure": {"cell": {"a": 7.886, "b": 4.545, "c": 8.344, "beta": 108.41}, "sites": [["Na", "1a", 0, 0, 0], ["Tl", "1f", 0, 0.5, 0.5], ["Tl", "1g", 0.5, 0, 0.5], ["Ag", "1e", 0.5, 0.5, 0], ["I", "2m", 0.2701, 0, 0.7873], ["I", "2n", 0.2461, 0.5, 0.2173]], "relaxed_in": "r²SCAN+rVV10", "starting_structure": "a calculated one from the Alexandria database"}, "ground_state": {"method": "r²SCAN+rVV10", "program": "dft", "energy_above_hull_meV_per_atom": 44, "magnetic_order": "none"}, "notes_on_the_results": {"notes": ["Without the coupling, neither edge is a threefold level that lies clear of the other bands, so no split-off energy is given."]}, "run_times": {"this_property": ["r²SCAN single point, 2 runs (8 atoms): 11 s (32 k-points) and 24 s (140 k-points) on 4 vCPUs (Intel Xeon).", "r²SCAN single point with band energies (8 atoms, 32 k-points, bands at 96 k-points): 15 s on 16 vCPUs (Intel Xeon).", "r²SCAN single point with band energies, 3 runs (8 atoms, 32 k-points): from 10 s (bands at 15 k-points) to 16 s (bands at 36 k-points) on 4 vCPUs (Intel Xeon), summing to 39 s.", "r²SCAN+SOC single point with band energies (8 atoms, 32 k-points, with a search for the band edges over many further k-points): 11 s on 16 vCPUs (Intel Xeon).", "Together these used 12 vCPU-minutes."]}}